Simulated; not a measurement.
{"formula": "ZrTaCr", "space_group": "Imma", "property": "magnetic ordering temperature, exchange couplings and magnons", "method": {"name": "r²SCAN linear response, with a classical Monte Carlo", "program": "The DFT code and UppASD 6.0.2"}, "notes": ["The spins are turned slightly, with all the electrons free to relax, and the energy is mapped on E = −Σ J e·e over pairs of unit vectors, so a positive J favours parallel spins.", "The Curie–Weiss temperature is much rougher than an ordering temperature, and can have the wrong sign where couplings compete.", "A coupling's neighbours are the number of such pairs that an atom of its first site has, on average.", "The values leave out spin–orbit coupling.", "The remaining notes are on the crystal's structure and ground state.", "r²SCAN puts the magnetic metals Cr, Fe and Co too low in energy beside many of their compounds, so one that has been made can seem unstable, most of all where that element is among its competing phases.", "r²SCAN can give a metal moments that are too large, or that the real one lacks, and can choose the wrong order."], "caution": "Some of these results are doubtful; see the notes after them.", "structure": {"cell": {"a": 5.283, "b": 5.545, "c": 7.52}, "sites": [["Zr", "4e", 0, 0.25, 0.6252], ["Ta", "4a", 0, 0, 0], ["Cr", "4c", 0.25, 0.25, 0.25]], "relaxed_in": "r²SCAN", "starting_structure": "a guess, made by putting other elements into a known structure and scaling its cell"}, "values": {"neel_temperature_K": 550, "mean_field_temperature_K": 1090, "curie_weiss_temperature_K": -725, "model_keeps_the_order": true, "magnon_bandwidth_meV": 252, "fastest_magnon_speed_km_per_s": 85, "slowest_magnon_speed_km_per_s": 32, "mean_spins_by_hirshfeld_partitioning_μB": {"Cr": 2.41}, "chief_couplings": [{"pair": "Cr–Cr", "distance_Å": 2.64, "neighbours": 2, "spins": "opposed", "J_meV": -125.5}, {"pair": "Cr–Cr", "distance_Å": 4.67, "neighbours": 4, "spins": "opposed", "J_meV": 3.8}, {"pair": "Cr–Cr", "distance_Å": 5.28, "neighbours": 2, "spins": "parallel", "J_meV": -8.1}, {"pair": "Cr–Cr", "distance_Å": 5.37, "neighbours": 4, "spins": "parallel", "J_meV": 10.4}, {"pair": "Cr–Cr", "distance_Å": 5.37, "neighbours": 4, "spins": "parallel", "J_meV": -2.3}, {"pair": "Cr–Cr", "distance_Å": 5.55, "neighbours": 2, "spins": "parallel", "J_meV": 6.6}, {"pair": "Cr–Cr", "distance_Å": 6.14, "neighbours": 4, "spins": "opposed", "J_meV": 2.9}]}, "ground_state": {"method": "r²SCAN", "program": "dft", "energy_above_hull_meV_per_atom": 81, "magnetic_order": "antiferromagnetic"}, "notes_on_the_results": {"notes": ["In this calculation it is a metal. The spins of Cr are given the atoms' own moments, by Hirshfeld's partitioning, since the DFT code's figure for the moment that turns with each is much smaller, or of the other sign. The magnons depend on that choice, and are rough.", "All of one atom's couplings add up to: Cr +282 meV. In such a sum each counts as positive where it favours this order. The model fades them out between 12 and 24 Å, and each sum is of the faded ones, though the chief couplings are given whole. In the model, parallel spins lie 235 meV per spin above this order, with the structure held.", "In the model this order is stable against every small turn, so no spiral, canting or other order lies lower.", "The magnons are from linear spin-wave theory without anisotropy. The higher magnons would be broadened by the electrons' spin flips.", "The response is on a k-mesh of 1,000 points, with a smearing of 0.1 eV.", "A metal's distant couplings converge slowly. In our test on 142 metals of up to 16 atoms, by the force theorem, a k-mesh 1.5 times as fine, with the couplings faded out by 36 Å, changed the mean-field temperature by a median 1%. It changed those stiffnesses and magnon speeds that we would give as values by a median 3%, and one in ten by over 14%, and it reversed the order's stability against small turns in 9 of the metals."]}, "run_times": {"this_property": ["r²SCAN single point (6 atoms, 5×5×5 k-mesh, spin-polarised, light settings): 10 s on 4 vCPUs (AMD EPYC).", "r²SCAN single point with exchange couplings (6 atoms, 10×10×10 k-mesh, spin-polarised): 17 min on 8 vCPUs (Intel Xeon).", "UppASD, classical Heisenberg Monte Carlo temperature scan with the model's ground state and spin waves (2 spins and 1,072 couplings per cell, supercells of some thousands of spins): 4.2 min on 4 vCPUs (AMD EPYC).", "Together these used 2.5 vCPU-hours."]}}